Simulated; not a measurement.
{"formula": "La6MgIn", "space_group": "P4/mmm", "property": "magnetic ground state among collinear orders", "method": {"name": "r²SCAN", "program": "dft", "known_error": "On metals with no moment on V to Ni or in an f shell in our tests, it told rightly whether a magnet has a net moment or is an antiferromagnet in 4 of 7, gave moments to 7 of 18 that have no magnetic order, and made weak magnets' moments several times too large. Its competing phases and elements may have used any of our builds. Put on one zero, their energies agreed within 0.13 meV per atom in nine of ten, but about one magnetic run in fifty ended in another state."}, "notes": ["The moments are spins alone, and a site's is that within a sphere whose radius is about 0.4 of its atom's shortest bond.", "A label such as La1 counts that element's sites, in the structure's order."], "caution": "Some of these results are doubtful; see the notes after them.", "values": {"magnetic_order": "antiferromagnetic", "kind_of_order_is_decided_in_this_method": false, "net_moment_μB_per_formula_unit": 0.0, "site_moments_μB": {"La1": [0.32, -0.32], "La2": [0.31, -0.31]}, "list_of_orders": [{"order": "the ground state's order (spins opposed in all of the La1–La1 pairs at 5.83 Å)", "energy_meV_per_magnetic_atom": -3.7}, {"order": "no moments", "energy_meV_per_magnetic_atom": 0}]}, "structure": {"cell": {"a": 5.834, "c": 7.853}, "sites": [["La", "1a", 0, 0, 0], ["La", "1b", 0, 0, 0.5], ["La", "4i", 0, 0.5, 0.2539], ["Mg", "1c", 0.5, 0.5, 0], ["In", "1d", 0.5, 0.5, 0.5]], "relaxed_in": "r²SCAN", "starting_structure": "a calculated one from the Alexandria database"}, "ground_state": {"method": "r²SCAN", "program": "dft", "energy_above_hull_meV_per_atom": 94}, "notes_on_the_results": {"notes": ["A second start reached a lower form with another magnetic state, so the kind of order isn't decided.", "By their coarse meshes of k-points, the list's energies can be several meV off.", "In a separate calculation of its elastic constants at 0 K, a strain lowered the structure's energy, so it came out mechanically unstable. These values are for it undistorted.", "Started from a learned potential's guess instead, DFT relaxes the crystal into another form, with space group P4/mmm and 33.29 Å³ per atom, which is 68 meV per atom lower, and which the energy above the hull doesn't count. That form is ferrimagnetic, with moments of up to 0.20 μB within atomic spheres.", "Spins are parallel out to 3.93 Å, and opposed in all of the La1–La1 pairs at 5.83 Å and in all of the La2–La2 pairs at 5.83 Å. The spins form alternating (110) layers, 4.1 Å apart. Only some starts reach its moments, and DFT often gives such a metal moments that the real one lacks, so this one's may not be real.", "This is the lowest state found from eight collinear starts. The list's distances and energies, per magnetic atom, are from rougher runs with fewer k-points, on the structure relaxed from parallel spins. With the two compared states relaxed and with the full k-points, this state lies 7.2 meV per magnetic atom below the state without moments. The atoms that count as magnetic here are 1/3 of the La."]}}